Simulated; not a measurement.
{"formula": "Na2BiCrF8", "space_group": "Cmmm", "property": "magnetic ground state among collinear orders", "method": {"name": "r²SCAN+U (U = 1 eV on Cr)", "program": "dft", "known_error": "On oxides and halides with a U in our tests, it told rightly whether a magnet has a net moment or is an antiferromagnet in 158 of 184, missed measured ordered moments by 0.3 μB on average, and gave an order to 10 of 11 that really have none. Its competing phases and elements may have used any of our builds. Put on one zero, their energies agreed within 0.13 meV per atom in nine of ten, but about one magnetic run in fifty ended in another state."}, "notes": ["The moments are spins alone, and a site's is that within a sphere whose radius is about 0.4 of its atom's shortest bond.", "The values with spin–orbit coupling rest on a further run, with no atom moved and the spins started along c. All the others leave it out.", "In our tests on five chlorides and bromides, the gap in r²SCAN with a U was up to 1.5 eV too narrow. We have tested no fluoride, whose gap may be several eV too narrow.", "With spin–orbit coupling a gap in r²SCAN+U is usually too narrow, so it needn't be nearer the real one than the gap without."], "caution": "Some of these results are doubtful; see the notes after them.", "values": {"magnetic_order": "ferromagnetic", "kind_of_order_is_decided_in_this_method": false, "net_moment_μB_per_formula_unit": 3.0, "magnetisation_T": 0.2, "site_moments_μB": {"Cr": 2.38}, "with_spin_orbit": {"sizes_of_spin_moments_μB": {"Cr": 2.38}, "net_spin_moment_μB_per_formula_unit": 3.0}, "without_it_on_the_same_k_points": {"sizes_of_spin_moments_μB": {"Cr": 2.38}, "net_spin_moment_μB_per_formula_unit": 3.0}, "list_of_orders": [{"order": "spins opposed in none of the Cr–Cr pairs at 5.03 Å and all at 6.78 Å", "energy_meV_per_magnetic_atom": -0.3}, {"order": "spins opposed in half of the Cr–Cr pairs at 5.03 Å and all at 6.78 Å", "energy_meV_per_magnetic_atom": -0.3}, {"order": "spins opposed in all of the Cr–Cr pairs at 5.03 Å and all at 6.78 Å", "energy_meV_per_magnetic_atom": -0.2}, {"order": "parallel spins", "energy_meV_per_magnetic_atom": 0}]}, "structure": {"cell": {"a": 7.08, "b": 7.157, "c": 6.775}, "sites": [["Na", "4k", 0, 0, 0.2703], ["Bi", "2b", 0.5, 0, 0], ["Cr", "2c", 0.5, 0, 0.5], ["F", "4g", 0.1899, 0, 0], ["F", "4h", 0.2339, 0, 0.5], ["F", "8n", 0, 0.3187, 0.2854]], "relaxed_in": "r²SCAN+U (U = 1 eV on Cr)", "starting_structure": "a calculated one from the Alexandria database"}, "ground_state": {"method": "r²SCAN+U", "program": "dft", "energy_above_hull_meV_per_atom": 72}, "notes_on_the_results": {"notes": ["By their coarse meshes of k-points, the list's energies can be several meV off.", "The lowest orders that were compared lie within 1 meV per magnetic atom of each other, so in this method the crystal would order only below about 10 K, if at all, unless other pairs of spins couple more strongly.", "The magnetic order is undecided, since the lowest states are too close to rank with confidence. One of them has opposed spins and no net moment, and the values are for another.", "No state is clearly lower than this one, of those found from seven collinear starts. The list's distances and energies, per Cr, are from rougher runs with fewer k-points, on the structure relaxed from parallel spins. With the full k-points, and relaxed only where that promised a gain, the best other state lies 0.3 meV per Cr lower. That is so slight that parallel spins are shown by convention. The gap depends on the order: in r²SCAN+U and on the same k-points, another state, with opposed spins and no net moment, has a gap that is 0.16 eV wider. The list leaves out further states, from 0.0 up."]}}